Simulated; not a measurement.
{"formula": "MnRu", "space_group": "Pnma", "property": "magnetocrystalline anisotropy and orbital moments", "method": {"name": "r²SCAN with spin–orbit coupling, in the projected form, by second variation, summed by tetrahedra, without the spins' canting", "program": "dft", "known_error": "On 20 ferromagnetic metals in our tests, given their measured structures and orders, it had the measured easy direction for 16 and the anisotropy constant within a factor of two for 10, but another order can reverse its sign. r²SCAN has no unique form for spins that can tilt. On 60 random magnets with small cells, in the DFT code but with smearing, older PAW data and coarser k-meshes, the spin–orbit part in its multicollinear form, which we trust less, differed from the projected form's by a median of 21%, and had the other sign for 6."}, "notes": ["In the calculated order, spins are opposed in all of the Mn–Mn pairs at 2.68 Å and in none at 3.74 Å. The real crystal's pattern can be another.", "The anisotropy is for 0 K, and includes the dipolar energy. We haven't tested the orbital moments against measurements.", "The remaining notes are on the crystal's structure and ground state.", "r²SCAN can give a metal moments that are too large, or that the real one lacks, and can choose the wrong order.", "r²SCAN's large moments on Mn made several metals' volumes over 5% too large in our tests."], "values": {"anisotropy_constant_MJ_per_m3": 0.69, "anisotropy_energy_meV_per_magnetic_atom": 0.12, "easy_axis": "c", "hard_axis": "b", "direction_is_clear_of_the_k_point_error": true, "orbital_moments_μB": {"spins along c": {"Mn": 0.027, "Ru": 0.013}, "spins along a": {"Mn": 0.027, "Ru": 0.0}}}, "structure": {"cell": {"a": 4.689, "b": 4.321, "c": 5.315}, "sites": [["Mn", "4c", 0.0894, 0.25, 0.1279], ["Ru", "4c", 0.0813, 0.25, 0.622]], "relaxed_in": "r²SCAN", "starting_structure": "a calculated one from the Alexandria database"}, "ground_state": {"method": "r²SCAN", "program": "dft", "energy_above_hull_meV_per_atom": 49, "magnetic_order": "antiferromagnetic"}, "notes_on_the_results": {"notes": ["Spin–orbit coupling is added to the collinear state by second variation. In r²SCAN the spin moments within atomic spheres are Mn ±3.46, Ru ±0.04 μB.", "The easiest direction is c. Spins along a cost 0.115 meV per magnetic atom more, and along b, the hardest, 0.375. The barrier between the first two is K = 0.69 MJ/m³, to within about 0.29 from the k-points and how they are summed.", "In meV per magnetic atom, the energy along a less that along c is made of −0.023 from spin–orbit coupling in second variation with smearing, +0.096 from removing the smearing and +0.042 from the dipolar fields between the atoms (without a sample's shape). Half the change in each element's spin–orbit energy is Mn −0.044, Ru +0.011. That splits what two elements cause together equally between them, and would add up to the first part if second order were exact. Here the shares add up to −0.033, which is far from it, so they are at best a rough guide to which element causes the anisotropy.", "Orbital moments are means over a site's atoms, projected on orthogonalised (Löwdin) atomic orbitals, in second variation, and positive where parallel to the atom's spin.", "The dipolar part is summed over the spin density of the run without spin–orbit coupling. It leaves out each atom's field on itself, taking an atom to be all the points that lie nearest to it. With touching spheres as the atoms, it would be +0.043 meV per magnetic atom, in place of +0.042.", "In its projected form, r²SCAN sees the spin density only along the direction that is being tested, so a tilt of the spins away from that direction has no exchange field. Symmetry lets the spins cant when they lie along some of these directions. The projected form leaves out the energy of that canting, which can exceed the whole anisotropy, and reverse its sign.", "The finest k-mesh has 11,664 points. The directions' energies are summed on it by tetrahedra, which have no smearing but converge more slowly with the k-mesh. The density, the spin and orbital moments and the elements' shares have a Gaussian smearing of 0.1 eV. The PAW data and the cutoff, of 528 eV, are the defaults of the DFT code.", "The remaining notes are on the crystal's structure and ground state.", "The crystal lies 49 meV per atom above another structure of this formula, one built by analogy in space group Pm-3m."]}, "run_times": {"this_property": ["r²SCAN single point (8 atoms, 432 k-points, spin-polarised): 63 s on 4 vCPUs (Intel Xeon).", "NumPy and SciPy, dipolar sum over the spin density: 8 s on 4 vCPUs (Intel Xeon).", "r²SCAN single point with force-theorem magnetic anisotropy, continued from the converged state, 2 runs (8 atoms, 432 k-points, spin-polarised): 15 min (3,456-point k-mesh for the non-self-consistent bands) and 36 min (11,664-point k-mesh for the non-self-consistent bands) on 4 vCPUs (Intel Xeon).", "Together these used 3.5 vCPU-hours."]}}